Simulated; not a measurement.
{"step": "CH3C(O)CC(CH3)O* → CH3CCC(CH3)O* + O*", "face": "NiAl(110)", "about": "Part of a network of reactions for the thermal atomic layer deposition of NiAl on itself. The slab was cut from the crystal at rev-vdW-DF2's lattice (a = 2.881 Å), and is 6.2 Å thick, with its lowest 50% of atoms held and Al and Ni outermost. In rev-vdW-DF2 it had the lowest surface energy of 8 endings of 5 low-index faces that aren't polar, each in its smallest cell, at chemical potentials midway between those of the film's equilibria with its two neighbouring solids. In rev-vdW-DF2's tests of this slab with Cl, CO and an adatom, a finer k-mesh than the energies' moved an energy of adsorption by up to 0.02 eV (1.2%), a wider cell (where the site was the same) by 0.01 eV (1.1%), and more held layers by 0.04 eV (2.9%), where the percentages are of those energies' mean size.", "method": "Plane-wave PAW DFT in our DFT code. rev-vdW-DF2 made the structures and vibrations, from starts that learned potentials proposed, and r²SCAN+rVV10, optB88-vdW and RPBE are single points on those structures. optB88-vdW is close kin to rev-vdW-DF2, so their agreement shows little, and RPBE has no dispersion, so it binds large fragments too weakly. A star marks what is adsorbed. Each fragment is alone in its cell on a clean face, where a film that grows is crowded and rough. Energies are electronic, with no zero-point energy unless they say so. The slab is Al32Ni32, with its lowest 32 atoms held, in a cell of 0.94 nm² by 25 Å, with a dipole correction. Its k-mesh is 2×2 shifted for structures and 3×3 for energies, which are extrapolated from a Gaussian smearing of 0.2 eV. Each energy had a search for lower electronic states. rev-vdW-DF2's also tested for a magnet, and the other methods have spin only where it found one. Wavenumbers are with the slab held still, so by the reduced mass the stretch of a bond to one of its atoms is too low, by up to about half where that atom is much the lighter. Reactants and products are each at their lowest found, and apart, from runs that aren't among those timed here. Atoms count as bonded within 1.22 times the sum of their covalent radii plus 0.1 Å, and hollows of different stacking aren't told apart.", "search": "The learned potential PET-MAD began 18 scans and 40 guesses with the bonds half made, and refined the lowest, which it also tried at 24 other places. Another learned potential climbed from 32 copies of the lowest tops. DFT tried 4 of the lowest paths, and a lower one may exist. Moves between sites and conformers are taken to be faster than the step. One calculator jumped between all these structures, which is the likely cause of any warning on its trajectory's energy.", "known_errors": ["Against 15 barriers of small molecules on Ru, Rh, Ir and NiAl, derived from measurements (three are those of functionals that match molecular beams, one of them RPBE), the mean absolute error was 0.41 eV (46% of the mean size) in rev-vdW-DF2, 0.50 (55%) in r²SCAN+rVV10, 0.35 (39%) in optB88-vdW and 0.16 (18%) in RPBE. On average rev-vdW-DF2 put the 7 from the gas 0.56 eV (77%) too low, the 5 splittings on the surface 0.29 eV (31%) too low and the 3 recombinations 0.28 eV (22%) too high. In rev-vdW-DF2, 29 differences between them of over 0.2 eV (0.87 on average) were 58% off, and 86% had the right sign. So rev-vdW-DF2 missed our pass mark (0.2 eV and 25%, with differences under 50% off and 85% right in sign). RPBE met it. Trends between faces are barely tested. No measured case had a halogen, a precursor or a large ligand, or was on Mo or a silicide.", "A random 162 steps were searched again on PET-MAD alone, about three times as hard and from another seed. In rev-vdW-DF2 its top was over 0.1 eV lower (about 14% of a typical barrier) in 24, and that much higher in 11. Only 10 of the lower ones were converged saddles that lead to the products, and those were at most 0.5 eV lower.", "As a test of the program alone, VASP made r²SCAN+rVV10 single points on the same structures for 1099 steps of smaller fragments without spin. Its barriers differed from our DFT code's by a mean 0.004 eV (0.6% of their mean size), and by at most 0.03."], "outcome": "The top is a saddle that was converged on DFT's forces, with a negative curvature along its mode. DFT relaxations from its two sides gave the structures before and after it. Those could stop at 0.05 eV/Å, so either may be a shelf and no true minimum.", "top_above_the_reactants_eV": {"rev-vdW-DF2": 0.65, "r²SCAN+rVV10": 0.66, "optB88-vdW": 0.68, "RPBE": 0.99, "range": "0.34 eV, 46% of their mean size (0.03 eV without RPBE)"}, "reaction_energy_eV": {"rev-vdW-DF2": -0.26, "r²SCAN+rVV10": -0.39, "optB88-vdW": -0.27, "RPBE": 0.07, "range": "0.46 eV, 186% of their mean size (0.13 eV without RPBE)", "signs": "differ, but only by RPBE's"}, "rates": {"about": "By transition-state theory, at kT/h over the highest in free energy of the top and the two sides, with no tunnelling, diffusion or count of equivalent paths. Where two fragments meet, a constant is per site, and is to be multiplied by both coverages. The adsorbate's atoms vibrate harmonically on a rigid slab, with imaginary modes and those under 50 cm⁻¹ raised to that, which understates the entropy of what is loosely bound.", "°C": [200, 300, 400], "forward": {"rev-vdW-DF2_zero_point_change_to_the_top_eV": -0.09, "rev-vdW-DF2_prefactor_over_the_top_at_300_°C_per_s": "1.9e+12", "log10_rate_constant_per_s": {"rev-vdW-DF2": [6.2, 7.3, 8.1], "r²SCAN+rVV10": [6.2, 7.3, 8.1], "optB88-vdW": [5.9, 7.1, 7.9], "RPBE": [2.7, 4.4, 5.6], "range": [3.5, 2.9, 2.5], "range_without_RPBE": [0.3, 0.2, 0.2]}}, "backward": {"rev-vdW-DF2_zero_point_change_to_the_top_eV": 0.0, "rev-vdW-DF2_prefactor_over_the_top_at_300_°C_per_s": "3.3e+12", "log10_rate_constant_per_s": {"rev-vdW-DF2": [2.7, 4.5, 5.7], "r²SCAN+rVV10": [1.4, 3.4, 4.7], "optB88-vdW": [2.4, 4.2, 5.4], "RPBE": [2.8, 4.5, 5.7], "range": [1.4, 1.1, 1.0], "range_without_RPBE": [1.3, 1.1, 1.0]}}}, "in_rev-vdW-DF2": {"apart": {"CH3C(O)CC(CH3)O*": "O to 1 Al (×2); C to 1 Ni", "CH3CCC(CH3)O*": "C to 1 Al and 2 Ni; C to 1 Al and 1 Ni; O to 1 Al", "O*": "O to 2 Al and 1 Ni"}, "along_the_path": {"before": {"eV_against_the_top_on_the_structures_mesh": -0.64, "parting_C8–O13_Å": 1.29, "bonded": "O to 1 Al (×2); C to 1 Al and 1 Ni"}, "top": {"eV_against_the_top_on_the_structures_mesh": 0.0, "parting_C8–O13_Å": 1.81, "bonded": "O to 1 Al; C to 1 Al and 1 Ni; C to 1 Ni; O to 2 Al and 1 Ni"}, "after": {"eV_against_the_top_on_the_structures_mesh": -0.62, "parting_C8–O13_Å": 2.73, "bonded": "O to 1 Al; C to 1 Al and 1 Ni (×2); O to 2 Al and 1 Ni"}}, "at_the_top": {"bonds_to_the_slab_Å": {"O6–Al(s)": [1.89], "C7–Ni(s)": [2.01], "C7–Al(s)": [2.15], "C8–Ni(s)": [1.94], "O13–Al(s)": [1.86, 2.01], "O13–Ni(s)": [2.06]}, "own_bonds_Å": {"C1–C5": 1.5, "C5–O6": 1.29, "C5–C7": 1.42, "C7–C8": 1.43, "C8–C9": 1.5}, "bader_charge_e": -2.32, "bader_charges_e": {"C1": 0.02, "C5": 0.73, "O6": -1.3, "C7": -0.59, "C8": -0.06, "C9": 0.04, "O13": -1.32}, "work_function_eV": {"clean": 4.89, "with_it": 3.98}, "d_band_centre_of_the_bonded_atoms_when_clean_eV": -1.53, "largest_move_of_a_slab_atom_Å": 0.25, "wavenumbers_cm-1": "381i 48 123 142 145 166 223 251 258 284 289 325 408 471 495 547 599 656 804 959 974 989 996 1042 1238 1330 1341 1350 1358 1405 1419 1428 1440 2922 2944 2984 3009 3012 3054", "structure_Å": "C1 0.00 0.00 3.92; H2 0.68 0.70 4.42; H3 0.21 -1.01 4.30; H4 -1.04 0.24 4.17; C5 0.23 0.05 2.44; O6 1.35 0.58 2.07; C7 -0.68 -0.45 1.47; C8 -1.74 -1.40 1.64; C9 -2.03 -2.23 2.85; H10 -2.86 -2.92 2.65; H11 -2.29 -1.61 3.72; H12 -1.14 -2.83 3.10; O13 -3.36 -0.74 1.19; Al(s) 1.82 0.69 0.24; Al(s) 0.22 -1.73 -0.01; Ni(s) -0.74 0.67 -0.20; Ni(s) -2.29 -1.88 -0.16; Al(s) -3.23 0.72 0.05; Al(s) -4.81 -1.65 0.13"}}, "run_times": ["a search for a fragment's poses with the learned potential PET-MAD (77 atoms): 653 s on 16 vCPUs (AMD EPYC).", "a search for a step's saddles with the learned potential PET-MAD (77 atoms): 972 s on 16 vCPUs (AMD EPYC).", "rev-vdW-DF2 search for a saddle and its ends in our DFT code, with the learned potential PET-MAD choosing the steps, 2 runs (77 atoms): 434 to 791 s each on 16 vCPUs (AMD EPYC).", "rev-vdW-DF2 relaxation of a slab in our DFT code (64 atoms): 23 s on 16 vCPUs (AMD EPYC).", "rev-vdW-DF2 single point on a slab in our DFT code, with a search for lower electronic states, 3 runs (64 to 77 atoms): 12 to 302 s each on 16 vCPUs (AMD EPYC).", "r²SCAN+rVV10 single point on a slab in our DFT code, with a search for lower electronic states, 2 runs (64 to 77 atoms): 68 to 148 s each on 16 vCPUs (AMD EPYC).", "optB88-vdW single point on a slab in our DFT code, with a search for lower electronic states, 2 runs (64 to 77 atoms): 25 to 40 s each on 16 vCPUs (AMD EPYC).", "RPBE single point on a slab in our DFT code, with a search for lower electronic states, 2 runs (64 to 77 atoms): 17 to 39 s each on 16 vCPUs (AMD EPYC).", "searches for saddles and their ends with a learned potential, and not DFT (77 atoms): 28 s on one shared H100.", "rev-vdW-DF2 force constants of an adsorbate by finite differences in our DFT code, 3 runs (77 atoms): 366 to 373 s each on 16 vCPUs (AMD EPYC)."]}